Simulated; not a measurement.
{"formula": "YMg6Ag6", "space_group": "Immm", "property": "relaxed structure and formation energy", "method": {"name": "r²SCAN", "program": "dft", "known_error": "On alloys and other crystals with few anions or none in our tests, it missed measured formation enthalpies by 0.05 eV per atom and volumes by 1.5% on average. Its competing phases and elements may have used any of our builds. Put on one zero, their energies agreed within 0.13 meV per atom in nine of ten, but about one magnetic run in fifty ended in another state."}, "notes": ["A learned potential took the relaxation's first steps, and DFT finished it. No distortion of lower symmetry was looked for, except any that an order of spins or orbitals brings, so the crystal may be unstable against one.", "The hull is built from a list of measured and predicted phases of these elements, in the same method. Most of those were relaxed by a learned potential and then loosely by DFT, which in a few left the potential's cell as it was.", "In our tests the cohesive energies of 22 transition metals missed by 0.4 eV per atom on average, and a compound carries its elements' errors in proportion.", "The states at the Fermi level are averaged over about 0.1 eV.", "A label such as Mg1 counts that element's sites, in the structure's order.", "The formation energy is relative to hcp Y (ferromagnetic in r²SCAN, unlike the real metal; the moments lower that metal by about 40 meV per Y atom), hcp Mg and fcc Ag.", "Our list of phases has no other structure of this formula, so none was compared."], "structure": {"cell": {"a": 5.568, "b": 9.478, "c": 9.79}, "sites": [["Y", "2a", 0, 0, 0], ["Mg", "4g", 0, 0.3419, 0], ["Mg", "4i", 0, 0, 0.3468], ["Mg", "4j", 0.5, 0, 0.1932], ["Ag", "4h", 0, 0.2776, 0.5], ["Ag", "8k", 0.25, 0.25, 0.25]], "relaxed_in": "r²SCAN", "before_relaxation": {"source": "a calculated one from the Alexandria database", "space_group": "Immm", "cell": {"a": 5.636, "b": 9.487, "c": 9.899}, "sites": [["Y", "2a", 0, 0, 0], ["Mg", "4g", 0, 0.3408, 0], ["Mg", "4i", 0, 0, 0.3455], ["Mg", "4j", 0.5, 0, 0.1899], ["Ag", "4h", 0, 0.2753, 0.5], ["Ag", "8k", 0.25, 0.25, 0.25]]}}, "values": {"formation_energy_eV_per_atom": -0.168, "energy_above_hull_meV_per_atom": 60, "cohesive_energy_eV_per_atom": 2.6, "band_gap_eV": 0.0, "states_at_fermi_level_per_eV_per_atom": 0.44, "unenhanced_sommerfeld_coefficient_mJ_per_K2_per_mol_of_atoms": 1.04, "density_g_per_cm3": 5.67, "volume_Å3_per_atom": 19.87, "magnetic_order": "none", "dimensions_of_bonding": 3, "is_polar": false, "nearest_neighbours_Å": {"Ag–Ag": 2.78, "Mg–Ag": 2.8, "Y–Mg": 3.24}, "neighbours": {"Y": "8 Mg (2 at 3.24, 4 at 3.37 and 2 at 3.39 Å) and 12 Ag (4 at 3.49 and 8 at 3.68 Å)", "Mg1": "6 Ag (4 at 2.95 and 2 at 3.01 Å), 7 Mg (1 at 3.00, 2 at 3.36 and 4 at 3.50 Å) and 1 Y at 3.24 Å", "Mg2": "6 Ag (4 at 2.91 and 2 at 3.03 Å), 7 Mg (1 at 3.00, 2 at 3.16 and 4 at 3.50 Å) and 1 Y at 3.39 Å", "Mg3": "6 Ag (4 at 2.80 and 2 at 2.83 Å), 4 Mg (2 at 3.16 and 2 at 3.36 Å) and 2 Y at 3.37 Å", "Ag1": "4 Ag at 2.83 Å, 6 Mg (2 at 2.83, 2 at 3.01 and 2 at 3.03 Å) and 2 Y at 3.49 Å [distorted icosahedron]", "Ag2": "4 Ag (2 at 2.78 and 2 at 2.83 Å), 6 Mg (2 at 2.80, 2 at 2.91 and 2 at 2.95 Å) and 2 Y at 3.68 Å [icosahedron]"}, "lowest_mixture_of_other_formulas": [{"formula": "MgAg", "space_group": "Pm-3m", "share_of_atoms": 0.769, "formation_energy_eV_per_atom": -0.211, "structure_is_from": "the Materials Project"}, {"formula": "YMgAg", "space_group": "P-62m", "share_of_atoms": 0.231, "formation_energy_eV_per_atom": -0.284, "structure_is_from": "the Materials Project"}], "energy_above_that_mixture_meV_per_atom": 60}, "notes_on_the_results": {"notes": ["No lower state came from starting with parallel or opposed spins."]}, "run_times": {"relaxation_and_ground_state": ["The learned potential PET-MAD, first guess at the structure, which DFT may not use (13 atoms): 11 s on 4 vCPUs (AMD EPYC).", "r²SCAN single point, 7 runs (13 atoms): from 13 s (144 k-points, light settings) to 41 s (144 k-points, spin-polarised, light settings) on 4 vCPUs (Intel Xeon), summing to 2.9 min.", "r²SCAN single point, 4 runs: from 14 s (13 atoms, 360 k-points) to 35 s (26 atoms, 72 k-points, spin-polarised, light settings) on 16 vCPUs, summing to 77 s.", "r²SCAN relaxation, 2 runs (13 atoms, 4 steps): 14 s (160 k-points) and 18 s (360 k-points) on 16 vCPUs (Intel Xeon).", "r²SCAN single point with band energies (13 atoms, 180 k-points, bands at 145 k-points): 24 s on 16 vCPUs (Intel Xeon).", "Together these used 48 vCPU-minutes."]}}